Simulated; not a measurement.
{"formula": "Y(NO3)3", "space_group": "P2_1/c", "property": "point defect", "of": {"defect": "Y vacancy"}, "method": {"name": "r²SCAN+rVV10 supercell at one k-point, searched from several starting structures in PBEsol, corrected for its size, and set against HSE06's band edges", "program": "VASP 6.6.1, with our DFT code for the band edges and the permittivity, and pydefect 0.10.1 for the correction", "known_error": "This sort of defect wasn't checked systematically, but donors' levels deeper than 0.1 eV were 0.4 eV from measured ones on average, and anion vacancies' 0.6 eV; formation energies were 0.5 eV off for Schottky and Frenkel pairs, nearly all in halides, and a like calculation of neutral oxygen vacancies was 0.8 eV off."}, "notes": ["Charges from +3 to −3 were calculated, in a supercell of 104 atoms whose images lie 11.3 Å apart. There, at one mean-value k-point, away from Γ, VASP relaxed 86 defect structures with PBEsol, and then, with r²SCAN+rVV10, the best at each charge that the defect held. A relaxation stops, often at its first step in the second functional, once it is predicted to gain under 4 meV more in the first or 8 meV in the second, and that gain is counted. One that runs out of steps may have up to 50 meV left. The size correction (after Kumagai and Oba) uses a static permittivity of 4.5 to 5.8 by axis.", "Each charge's spin was chosen at a k-point that splits degenerate levels, and in PBEsol unless another came close there, so a higher one may be the true one. Only the nearest neighbours are listed, so longer bonds may be left out.", "The remaining notes are on the crystal's structure and ground state.", "The gap in r²SCAN+rVV10 is typically 20 to 30% too narrow, by our tests."], "caution": "Some of these results are doubtful; see the notes after them.", "structure": {"cell": {"a": 10.876, "b": 6.098, "c": 9.567, "beta": 93.06}, "sites": [["Y", "4e", 0.2375, 0.178, 0.2105], ["N", "4e", 0.0075, 0.1123, 0.6715], ["N", "4e", 0.2894, 0.7288, 0.195], ["N", "4e", 0.3847, 0.2149, 0.9691], ["O", "4e", 0.0474, 0.2375, 0.5804], ["O", "4e", 0.0779, 0.07, 0.777], ["O", "4e", 0.0975, 0.5349, 0.8425], ["O", "4e", 0.2219, 0.6795, 0.6015], ["O", "4e", 0.2658, 0.2307, 0.9556], ["O", "4e", 0.3147, 0.5309, 0.1876], ["O", "4e", 0.3323, 0.6575, 0.7947], ["O", "4e", 0.4285, 0.1543, 0.085], ["O", "4e", 0.4445, 0.2385, 0.3687]], "relaxed_in": "r²SCAN+rVV10", "starting_structure": "a calculated one from the Materials Project"}, "values": {"stable_charges": null, "transition_levels": null, "formation_energy_with_fermi_level_at_valence_band_top_eV": null, "formation_energy_with_fermi_level_in_mid_gap_eV": null}, "ground_state": {"method": "r²SCAN+rVV10", "program": "our DFT code", "energy_above_hull_meV_per_atom": 0, "magnetic_order": "none"}, "notes_on_the_results": {"notes": ["The band edges are HSE06's, by our DFT code, 5.4 eV apart. Aligned by the mean electrostatic potential, HSE06's valence-band top lies 0.93 eV below r²SCAN+rVV10's, and its conduction-band bottom 0.56 eV above r²SCAN+rVV10's, whose gap is 3.88 eV with the supercell's settings. Unless it is said below, a deep level stays put while those edges move, so its depth changes by that edge's shift.", "The defect's levels aren't settled, since at a charge of 0 and −2 a run didn't finish or didn't settle, and at a charge of +1 the whole cell rearranged. Started from the same rearrangement, the perfect supercell gains nothing that matters in PBEsol, so the rearrangement is the defect's own, and reaches too far for this cell.", "The study goes on without counting those runs of the defect, so none of the numbers below is settled. As the Fermi level rises through the gap, the defect's charge goes from 0 to −2, then −3. (0/−2) isn't settled: it comes out 1.98 eV above the valence-band top and 3.39 eV below the conduction-band bottom, but would move towards the trapped hole's level by as much as that one is too deep, divided by its change of charge. The crossing (0/−3) doesn't depend on that, and lies 2.83 eV above the valence-band top. (−2/−3) lies 4.54 eV above the valence-band top and 0.82 eV below the conduction-band bottom: its hole traps itself on and around one O (one with 1 N neighbour). That comes from the closed shell's own orbital, counted from the band edge, which avoids the self-interaction that spreads such a carrier. This level moves with that edge, so HSE06's shift is no part of its depth.", "At a charge of −3, one O atom nearby moves 1.0 Å, and then has 1 N at 1.24 Å, while 3 other O atoms move 0.5 to 0.8 Å. At a charge of 0, with one unpaired electron and 67% of the atoms' spin on three O, one O atom nearby moves 1.8 Å, and then has 1 O at 1.36 Å and 1 N at 1.57 Å, while one other O atom moves 1.6 Å towards the site. At a charge of −2 the defect has the trapped hole. 44% of its orbital is on one O, with 55% in all on two more O nearby. The first O's bond to N, of 1.23 Å, hardly changes.", "Formation energy, not settled: 3.50 eV with the Fermi level in mid-gap (4.91 eV at the valence-band top and −2.68 eV at the conduction-band bottom), with a chemical potential, counted from the element at 0 K, of −9.82 eV for Y, in equilibrium with N₂ gas at 1000 K and 1 bar and solid YO(NO₃) from the Materials Project. By these energies the crystal can't form from N₂ and O₂ at 1000 K and 1 bar (−1.03 eV for N and −1.10 eV for O), so the growth that needs the least of those gases is taken, whether or not it is the best. Where the energy is below zero, the defect would form until it had moved the Fermi level.", "At a charge of 0 the defect can capture an electron from the conduction-band bottom, which frees 3.10 eV. Its luminescence isn't settled, since with the atoms held the charge of −1 didn't stay on the defect, so these numbers are only for information. The atoms then rearrange, by 12.4 amu^½ Å in mass-weighted distance, and give 2.91 eV to phonons, so the emission peaks at 0.19 eV. Of that relaxation, 0.13 eV is the correction for the cell's size, mostly for the ions' polarisation beyond it. The motion and its forces are only those within the cell. An atom moves by 1.5 Å or more, so that distance is too long if a like site lies nearer. By the forces that set off that motion, the phonons' mean energy is 20 meV, and so the Huang–Rhys factor is 144. That makes the band 0.57 eV wide at half its height in the cold, and 0.94 eV at 300 K. The two states' parabolas cross 0.00 eV up, which is the classical barrier to capture without light. Any error in HSE06's gap passes into these energies. This capture is at the level (0/−1), 2.26 eV above the valence-band top and 3.10 eV below the conduction-band bottom. That isn't among the levels above, since the state at a charge of −1 misses being stable by 0.29 eV where it comes nearest. In that state, with two unpaired electrons and 66% of the atoms' spin on six O, its 10 nearest O (at first 2.32 to 2.67 Å away) move about 0.05 Å outwards, and its 2 nearest N (at first 2.81 Å away) move about 0.05 Å inwards.", "At a charge of +2, +1, 0 and −1 at least one starting structure didn't settle, or rearranged the whole cell, and is left out. At a charge of −1 or above, the vacancy's holes can bond the anions around it in many ways. So further starting structures brought those anions together, or moved one towards the empty site. The most promising new structures, if any, were also relaxed in r²SCAN+rVV10, and count where it finds them clearly lower. A still lower one isn't ruled out. At a charge of +1, r²SCAN+rVV10's own state would be stable. It is left out, since this method can't put a further hole's energy on the same footing as the trapped first one's, so the defect may well turn positive.", "These further numbers aren't settled. A state at a charge of +1 isn't counted, since the whole cell rearranged. If it is counted, then by r²SCAN+rVV10's own states, at +3, +2, +1, 0, −1 and −3, without the trapped one, (+1/0) lies 1.46 eV above the valence-band top."]}, "run_times": {"this_property": ["Our DFT code, r²SCAN single point, 2 runs (52 atoms): 11 s (18 k-points) and 15 s (72 k-points) on 16 vCPUs (AMD EPYC).", "Our DFT code, r²SCAN single point with band energies, 3 runs (52 atoms): from 9 s (18 k-points, bands at 5 k-points) to 29 s (18 k-points, bands at 66 k-points) on 16 vCPUs (AMD EPYC), summing to 50 s.", "Our DFT code, HSE06 single point (52 atoms, 12 k-points): 3.2 min on 16 vCPUs (AMD EPYC).", "Our DFT code, r²SCAN DFPT Γ-point phonons, permittivity and Born charges with their ground state (52 atoms, 18 k-points, further k-points of its own for the field's response): 3.2 min on 16 vCPUs (AMD EPYC).", "pydefect, finite-size charge corrections, 84 runs: 1 to 4 s each on 4 vCPUs, summing to 3.5 min.", "Its runs, timed or not, include those on the perfect crystal, and any on an element, but not those behind its hull of competing phases."]}}